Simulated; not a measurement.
{"formula": "MgCo2P2", "space_group": "I4/mmm", "property": "magnetic ground state among collinear orders", "method": {"name": "r²SCAN", "program": "dft", "known_error": "On metals of V to Ni other than oxides and halides in our tests, it told rightly whether a magnet has a net moment or is an antiferromagnet in 82 of 96, made strong magnets' net moments 14% too large on average, and gave moments to 13 of 22 that have no magnetic order. Its competing phases and elements may have used any of our builds. Put on one zero, their energies agreed within 0.13 meV per atom in nine of ten, but about one magnetic run in fifty ended in another state."}, "notes": ["The moments are spins alone, and a site's is that within a sphere whose radius is about 0.4 of its atom's shortest bond.", "r²SCAN puts the magnetic metals Cr, Fe and Co too low in energy beside many of their compounds, so one that has been made can seem unstable, most of all where that element is among its competing phases.", "Plain r²SCAN's moments in the antiferromagnetic metals that we tested were about right where the measured ones are large, but 1 to 2 μB too high where those are about 2 μB or less. Plain r²SCAN also gives moments, small or large, to many metals that have no magnetic order."], "caution": "Some of these results are doubtful; see the notes after them.", "values": {"magnetic_order": "antiferromagnetic", "kind_of_order_is_decided_in_this_method": false, "net_moment_μB_per_formula_unit": 0.0, "site_moments_μB": {"Co": [0.59, -0.59]}, "list_of_orders": [{"order": "spins opposed in none of the Co–Co pairs at 2.66 Å and half at 4.47 Å", "energy_meV_per_magnetic_atom": -2.8}, {"order": "the ground state's order (spins opposed in none of the Co–Co pairs at 2.66 Å and all at 4.47 Å)", "energy_meV_per_magnetic_atom": -2.2}, {"order": "parallel spins", "energy_meV_per_magnetic_atom": 0}, {"order": "spins opposed in half of the Co–Co pairs at 2.66 Å and none at 4.47 Å", "energy_meV_per_magnetic_atom": 23}]}, "structure": {"cell": {"a": 3.769, "c": 8.935}, "sites": [["Mg", "2a", 0, 0, 0], ["Co", "4d", 0, 0.5, 0.25], ["P", "4e", 0, 0, 0.3761]], "relaxed_in": "r²SCAN", "starting_structure": "a calculated one from the Open Quantum Materials Database"}, "ground_state": {"method": "r²SCAN", "program": "dft", "energy_above_hull_meV_per_atom": 24}, "notes_on_the_results": {"notes": ["By their coarse meshes of k-points, the list's energies can be several meV off.", "The magnetic order is undecided, since the lowest states are too close to rank with confidence. One of them has a net moment of 1.0 μB per formula unit, and the values are for another. Spins are parallel out to 3.77 Å, and opposed in all of the Co–Co pairs at 4.47 Å and in all at 5.20 Å. The spins form alternating (001) layers, 4.5 Å apart.", "This is the lowest state found from 11 collinear starts. The list's distances and energies, per Co, are from rougher runs with fewer k-points, on the structure relaxed from parallel spins. With the full k-points, and relaxed only where that promised a gain, this state lies 1.8 meV per Co below parallel spins. Relaxing this order promised next to no gain, so its structure is the one to which the parallel start relaxed. The order that is lowest in the list ends 0.8 meV per Co above this one. The list leaves out further states, from +26 up."]}}